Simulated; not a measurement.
{"formula": "Rb2RuO4", "space_group": "Pnma", "property": "dielectric response", "method": {"name": "r²SCAN finite displacements for the vibrations and the Born charges, by forces and Berry phases, and HSE06 perturbation theory for the electronic permittivity, at 0 K, in its magnetic order and averaged over that order's domains", "program": "dft", "known_error": "In our tests of this method on magnetic insulators in which HSE06 gave a value, most of them with a U, the electronic permittivity was typically 5% from the measured one (12 crystals, whose mean errors reached 10%), and the static one typically 7% (15, many measured at room temperature, whose mean errors reached 21%), but no tested crystal had a moment on a 4d or 5d metal."}, "notes": ["Perturbation theory here doesn't take r²SCAN with spin, so the electronic permittivity is HSE06's, on the same structure.", "The indices and the reflectance, at normal incidence, hold well below the gap and above the vibrations, and the polarisability is by Clausius and Mossotti's relation. A single permittivity is a mean over directions, and the single index and the reflectance follow from the mean electronic permittivity. The principal indices are listed lowest first, and the birefringence is their spread.", "Tensors have x along a and y in the plane of a and b, and a Born tensor is that of the atom at its site's listed position, with a row for each direction of the field. An element's sites are numbered in the structure's order.", "The listed frequencies are harmonic, at Γ and transverse, with each degenerate set given once, and a negative one is imaginary. Stability away from Γ wasn't calculated.", "The remaining notes are on the crystal's structure and ground state.", "r²SCAN can choose the wrong magnetic order, or give one to a crystal that really has none."], "caution": "Some of these results are doubtful; see the notes after them.", "values": {"static_permittivity": 9.52, "electronic_permittivity": 2.77, "ionic_permittivity": 6.75, "refractive_index": 1.67, "principal_refractive_indices": [1.646, 1.673, 1.678], "birefringence": 0.032, "reflectance_below_the_gap": 0.062, "electronic_polarisability_Å3_per_formula_unit": 12.3, "static_permittivity_tensor": [[6.47, 0, 0], [0, 13.4, 0], [0, 0, 8.73]], "electronic_permittivity_tensor": [[2.82, 0, 0], [0, 2.8, 0], [0, 0, 2.71]], "born_charges_e": [{"site": "Rb1", "mean": 1.37, "tensor": [[1.23, 0, 0.02], [0, 1.38, 0], [-0.03, 0, 1.49]]}, {"site": "Rb2", "mean": 1.25, "tensor": [[1.46, 0, -0.05], [0, 1.21, 0], [0.02, 0, 1.07]]}, {"site": "Ru", "mean": 3.14, "tensor": [[3.33, 0, -0.12], [0, 3.19, 0], [0.02, 0, 2.89]]}, {"site": "O1", "mean": -1.45, "tensor": [[-1.16, 0, -0.49], [0, -0.98, 0], [-0.54, 0, -2.2]]}, {"site": "O2", "mean": -1.42, "tensor": [[-2.66, 0, 0.1], [0, -0.78, 0], [0.05, 0, -0.81]]}, {"site": "O3", "mean": -1.44, "tensor": [[-1.1, -0.38, 0.3], [-0.51, -2.01, 0.6], [0.21, 0.57, -1.22]]}], "infrared_active_frequencies_cm-1": [41, 42, 51, 65, 70, 79, 81, 86, 90, 99, 102, 102, 105, 109, 118, 121, 211, 216, 235, 246, 252, 252, 261, 280, 771, 777, 791, 807, 814, 852, 853], "permittivity_that_each_adds": [0.25, 1.93, 0.03, 0.58, 0.21, 0.08, 0.61, 0.02, 0.14, 0.0, 0.56, 0.18, 0.42, 0.05, 0.1, 0.54, 0.24, 0.21, 0.09, 0.01, 0.11, 0.0, 0.05, 0.01, 0.1, 0.12, 0.12, 0.0, 0.0, 0.0, 0.0], "other_optical_frequencies_cm-1": [-16, 33, 34, 41, 45, 49, 56, 57, 58, 61, 61, 63, 74, 77, 77, 79, 84, 88, 91, 92, 94, 101, 102, 108, 111, 113, 114, 118, 122, 210, 226, 228, 230, 237, 253, 253, 262, 266, 266, 268, 277, 763, 774, 776, 777, 778, 800, 814, 851, 853], "highest_polar_longitudinal_frequency_cm-1": 859}, "structure": {"cell": {"a": 8.098, "b": 6.219, "c": 11.041}, "sites": [["Rb", "4c", 0.007, 0.25, 0.2045], ["Rb", "4c", 0.342, 0.25, 0.9203], ["Ru", "4c", 0.2811, 0.25, 0.5778], ["O", "4c", 0.1956, 0.25, 0.4291], ["O", "4c", 0.4984, 0.25, 0.5758], ["O", "8d", 0.2024, 0.0182, 0.6513]], "relaxed_in": "r²SCAN", "starting_structure": "a calculated one from the Materials Project"}, "ground_state": {"method": "r²SCAN", "program": "dft", "energy_above_hull_meV_per_atom": 0, "magnetic_order": "antiferromagnetic"}, "notes_on_the_results": {"notes": ["Those differ slightly, which adds to the error of any difference between the runs, and can by itself fail a check.", "Of the 6.75 that the ions add to the mean permittivity, 1.93 comes from the vibration at 42 cm⁻¹ (kinetic energy 77% O and 20% Rb), 0.61 from that at 81 cm⁻¹ (72% O and 22% Rb) and 0.58 from that at 65 cm⁻¹ (77% Rb and 13% Ru).", "The lowest optical vibration's kinetic energy is 51% O, 36% Rb and 13% Ru, and the highest one's 100% O.", "The lowest frequency is too near zero to tell whether the crystal would distort, since for such a vibration a real one under 25 cm⁻¹ can't be told from an imaginary one.", "By site, the lowest vibration's kinetic energy is 36% O2, 19% Rb1, 17% Rb2, 14% O3 and 13% Ru.", "Where the gap without exact exchange is narrow or closed, as it is here, HSE06's electronic permittivity can be far off.", "The structure's symmetry forbids piezoelectricity.", "For comparison, the crystal was relaxed again and calculated wholly in PBEsol, with a U of 3.5 eV on Ru. Its volume there is 1.2% smaller. Its gap on the k-mesh is then 1.27 eV. That gives a mean electronic permittivity of 3.13 and no firm static one, with the lowest vibration at 28i cm⁻¹. That relaxation, and any run in PBEsol with phonons or Berry phases, count in this record's times, but not in its values.", "The remaining notes are on the crystal's structure and ground state.", "Learned potentials relaxed some other structures of this formula and put them higher, and DFT didn't calculate them, so one may still be lower.", "Without a U, the gap in r²SCAN of a compound with moments on an open d shell can be several times too narrow.", "The ground state leaves out spin–orbit coupling, which is strong on Ru, and can change or remove the moments, and with them the order and any gap."]}, "run_times": {"this_property": ["r²SCAN finite-difference Γ-point phonons with their ground state (56 atoms, 24 k-points, spin-polarised): 37 min on 16 vCPUs (AMD EPYC).", "r²SCAN single point with Berry-phase polarisation, 43 runs (56 atoms, 60 k-points, spin-polarised): 61 s to 3.7 min each on 16 vCPUs (AMD EPYC), summing to 2.1 h.", "HSE06 single point (56 atoms, 12 k-points, spin-polarised): 2.9 min on 16 vCPUs (AMD EPYC).", "HSE06 DFPT permittivity and Born charges with their ground state (56 atoms, 12 k-points, further k-points of its own for the field's response, spin-polarised): 37 min on 32 vCPUs (AMD EPYC).", "r²SCAN finite-difference Γ-point phonons with their ground state (56 atoms, 72 k-points, spin-polarised): 12 h on 16 vCPUs (AMD EPYC).", "PBEsol+U single point, 3 runs (56 atoms, spin-polarised): from 14 s (12 k-points) to 27 s (40 k-points) on 16 vCPUs (AMD EPYC), summing to 57 s.", "PBEsol+U search for the lowest filling of the orbitals (56 atoms, 4 k-points, spin-polarised, light settings): 37 s on 4 vCPUs (AMD EPYC).", "PBEsol+U relaxation (56 atoms, 12 k-points, spin-polarised, 8 steps): 38 s on 16 vCPUs (AMD EPYC).", "PBEsol+U single point with band energies, 3 runs (56 atoms, 40 k-points, spin-polarised): from 41 s (bands at 10 k-points) to 88 s (bands at 56 k-points) on 16 vCPUs (AMD EPYC), summing to 3.4 min.", "PBEsol+U DFPT Γ-point phonons, permittivity and Born charges with their ground state (56 atoms, 24 k-points, further k-points of its own for the field's response, spin-polarised): 30 min on 16 vCPUs (AMD EPYC).", "Together these used 261 vCPU-hours."]}}